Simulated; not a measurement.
{"formula": "HfTi2S", "space_group": "Cmcm", "property": "plasma frequency and Fermi velocity", "method": {"name": "r²SCAN", "program": "The DFT code and BoltzTraP2 26.3.1", "known_error": "In our tests on 28 metals, its plasma frequencies missed the measured ones by 13% in the median and were mostly too high, most of all in the magnets Fe and FeSn, at 1.7 and 2.6 times the measured."}, "notes": ["BoltzTraP2 interpolated the bands from 1876 irreducible k-points. The sums over the Fermi surface are at 300 K, without spin–orbit coupling. The plasma frequency is Drude's, unscreened. All electrons are taken to have one mean free path λ, which isn't calculated. Correlations that make electrons heavier are left out."], "values": {"plasma_frequency_eV": 2.62, "rms_fermi_velocity_1e5_m_per_s": 2.69, "resistivity_times_mean_free_path_1e-16_ohm_m2": 20.5, "lowest_plasma_frequency_eV": 2.44, "highest_plasma_frequency_eV": 2.81, "resistivity_times_mean_free_path_along_best_axis_1e-16_ohm_m2": 18.8, "resistivity_times_mean_free_path_along_worst_axis_1e-16_ohm_m2": 22.7}, "structure": {"cell": {"a": 3.453, "b": 9.607, "c": 7.759}, "sites": [["Hf", "4c", 0, 0.0511, 0.25], ["Ti", "8f", 0, 0.356, 0.0469], ["S", "4c", 0, 0.7654, 0.25]], "relaxed_in": "r²SCAN", "starting_structure": "a calculated one from the Alexandria database"}, "ground_state": {"method": "r²SCAN", "program": "dft", "energy_above_hull_meV_per_atom": 0, "magnetic_order": "none"}, "notes_on_the_results": {"notes": ["The plasma frequency is 2.81 eV along c, 2.60 along a and 2.44 along b, with a root mean square of 2.62. On their own k-mesh, these sums have 0.58 states per eV and atom at the Fermi level.", "The resistivity times λ is 18.8 × 10⁻¹⁶ Ω m² along c, 20.3 along a and 22.7 along b, with a harmonic mean of 20.5."]}, "run_times": {"this_property": ["r²SCAN single point with band energies (8 atoms, 400 k-points, bands at 120 k-points): 20 s on 4 vCPUs (AMD EPYC).", "r²SCAN single point with band energies, 6 runs (8 atoms, 400 k-points): from 11 s (bands at 276 k-points) to 30 s (bands at 1,876 k-points) on 16 vCPUs (AMD EPYC), summing to 98 s.", "BoltzTraP2, band interpolation and Boltzmann transport, 4 runs (8 atoms, 6 bands): from 4 s (120 irreducible k-points) to 22 s (1,876 irreducible k-points) on 4 vCPUs, summing to 37 s.", "Together these used 30 vCPU-minutes."]}}